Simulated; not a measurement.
{"formula": "CuP3O9", "space_group": "P2_12_12_1", "property": "magnetic ground state among collinear orders", "method": {"name": "r²SCAN", "program": "dft", "known_error": "On insulators without a U in our tests, it told rightly whether a magnet has a net moment or is an antiferromagnet in 124 of 135, missed measured ordered moments by 0.4 μB on average, and gave an order to 9 of 22 that really have none. Its competing phases and elements may have used any of our builds. Put on one zero, their energies agreed within 0.13 meV per atom in nine of ten, but about one magnetic run in fifty ended in another state."}, "notes": ["The moments are spins alone, and a site's is that within a sphere whose radius is about 0.4 of its atom's shortest bond.", "A label such as O2 counts that element's sites, in the structure's order."], "caution": "Some of these results are doubtful; see the notes after them.", "values": {"magnetic_order": "ferromagnetic", "kind_of_order_is_decided_in_this_method": false, "net_moment_μB_per_formula_unit": 2.0, "magnetisation_T": 0.16, "site_moments_μB": {"Cu": 1.14, "O2": 0.09, "O3": 0.15, "O4": 0.1, "O5": 0.11, "O7": 0.06, "O8": 0.11}, "list_of_orders": [{"order": "parallel spins", "energy_meV_per_magnetic_atom": 0}, {"order": "spins opposed in half of the Cu–Cu pairs at 5.05 Å, none at 5.13 Å and half at 5.21 Å", "energy_meV_per_magnetic_atom": 0.5}, {"order": "spins opposed in all of the Cu–Cu pairs at 5.05 Å, none at 5.13 Å and all at 5.21 Å", "energy_meV_per_magnetic_atom": 0.8}, {"order": "spins opposed in half of the Cu–Cu pairs at 5.05 Å, half at 5.13 Å and none at 5.21 Å", "energy_meV_per_magnetic_atom": 2.0}]}, "structure": {"cell": {"a": 8.221, "b": 8.393, "c": 8.429}, "sites": [["Cu", "4a", 0.134, 0.143, 0.3527], ["P", "4a", 0.0307, 0.6811, 0.8137], ["P", "4a", 0.1757, 0.5117, 0.3086], ["P", "4a", 0.21, 0.1916, 0.9505], ["O", "4a", 0.0462, 0.2253, 0.8526], ["O", "4a", 0.0896, 0.3711, 0.3765], ["O", "4a", 0.106, 0.1266, 0.582], ["O", "4a", 0.102, 0.5965, 0.1695], ["O", "4a", 0.1331, 0.8161, 0.8725], ["O", "4a", 0.1429, 0.5355, 0.7602], ["O", "4a", 0.1602, 0.1556, 0.1156], ["O", "4a", 0.1792, 0.9149, 0.3584], ["O", "4a", 0.2094, 0.6348, 0.4487]], "relaxed_in": "r²SCAN", "starting_structure": "a calculated one from the Materials Project"}, "ground_state": {"method": "r²SCAN", "program": "dft", "energy_above_hull_meV_per_atom": 27}, "notes_on_the_results": {"notes": ["By their coarse meshes of k-points, the list's energies can be several meV off.", "Learned potentials relaxed some other structures of this formula and put them higher, and DFT didn't calculate them, so one may still be lower.", "The magnetic order is undecided, since the lowest states are too close to rank with confidence. One of them has opposed spins and no net moment, and the values are for another.", "This is the lowest state found from 12 collinear starts. The list's distances and energies, per Cu, are from rougher runs with fewer k-points, on the structure relaxed from parallel spins. With the full k-points, and relaxed only where that promised a gain, the best other state lies 0.5 meV per Cu higher. The gap depends on the order: in r²SCAN and on the same k-points, another state, with opposed spins and no net moment, has a gap that is 0.08 eV wider. The list leaves out further states, from +2.3 up.", "Without a U, the gap in r²SCAN of a compound with moments on an open d shell can be several times too narrow."]}}